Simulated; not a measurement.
{"material": "amorphous Fe₆₃Co₂₆P₁₁", "nominal_atomic_percent": {"Co": 26.0, "Fe": 63.0, "P": 11.0}, "how_its_cells_were_made": "The learned potential PET-OMat-S 1.0 cooled 4 melts of about 100 atoms (starting temperature 1600 to 1700 K) at 17 to 19 K/ps, with its pressure corrected to DFT's, to 45% of their starting temperature, and then to 300 K in a few ps. VASP, in r²SCAN at one k-point, with collinear spin from a ferromagnetic start, then relaxed each glass's atoms and volume at 0 K. So fast a quench leaves more disorder than a real glass has, and the composition may really crystallise or unmix.", "cell": "Number 2 of 4. One cell's values scatter about the glass's.", "atoms_in_the_cell": {"Co": 27, "Fe": 65, "P": 11}, "structure": {"method": "A learned potential's quench, relaxed in r²SCAN by VASP.", "cubic_cell_side_angstrom": 10.641, "positions_angstrom": {"Co": [[8.54, 1.33, 1.21], [9.92, 3.62, 7.54], [8.89, 0.46, 5.28], [8.38, 7.42, 6.99], [1.63, 2.53, 2.0], [9.45, 8.7, 5.05], [4.8, 0.37, 3.6], [7.61, 1.17, 3.38], [4.07, 1.9, 5.77], [3.26, 2.74, 0.34], [10.42, 7.15, 10.55], [3.16, 2.09, 8.45], [7.3, 3.63, 8.18], [9.49, 5.52, 1.77], [5.72, 8.53, 6.66], [1.83, 3.0, 4.55], [1.03, 8.09, 6.29], [1.82, 3.59, 7.02], [8.26, 3.44, 2.87], [10.3, 4.1, 5.13], [9.67, 9.73, 7.46], [0.77, 5.28, 8.85], [2.6, 5.88, 6.92], [2.13, 8.63, 0.42], [5.17, 3.18, 9.74], [6.91, 5.59, 2.02], [2.83, 9.33, 2.86]], "Fe": [[4.76, 6.53, 5.76], [8.47, 5.14, 6.18], [5.94, 2.52, 4.05], [10.14, 3.08, 1.19], [5.42, 7.1, 0.38], [3.03, 9.91, 5.35], [3.42, 0.75, 1.61], [6.17, 0.59, 5.71], [3.38, 8.18, 6.9], [2.88, 4.9, 2.88], [7.78, 3.99, 0.37], [6.6, 4.84, 4.62], [6.21, 5.25, 9.65], [8.83, 0.21, 9.52], [6.57, 9.32, 10.48], [7.17, 9.58, 3.99], [8.32, 1.45, 7.45], [0.53, 10.35, 5.7], [7.17, 7.23, 4.77], [6.53, 7.6, 8.79], [1.04, 6.86, 2.32], [4.23, 8.91, 9.27], [10.43, 6.59, 4.45], [0.14, 5.91, 6.75], [5.07, 6.41, 3.37], [4.15, 10.61, 7.55], [9.18, 2.7, 9.5], [2.7, 7.23, 4.49], [0.38, 1.22, 8.21], [8.69, 9.42, 0.95], [4.43, 6.56, 8.41], [10.58, 1.98, 5.96], [6.6, 10.22, 8.28], [0.24, 9.51, 9.86], [6.32, 0.16, 1.72], [0.87, 0.25, 1.74], [10.19, 1.98, 3.5], [7.9, 6.88, 0.32], [4.42, 9.31, 1.09], [7.01, 1.64, 9.98], [2.41, 0.3, 10.04], [0.84, 8.84, 3.83], [4.81, 8.63, 4.16], [9.5, 10.29, 3.13], [1.79, 9.81, 7.93], [3.69, 2.55, 3.15], [1.97, 0.8, 3.89], [6.54, 8.23, 2.17], [4.81, 0.66, 10.05], [8.66, 5.69, 8.73], [1.88, 7.4, 8.82], [8.92, 7.69, 2.78], [5.69, 1.8, 7.88], [3.99, 4.36, 5.08], [5.74, 2.5, 1.43], [1.17, 3.05, 9.77], [4.52, 4.13, 7.55], [8.22, 2.77, 5.31], [6.47, 5.81, 7.15], [3.41, 7.18, 2.02], [4.4, 4.85, 0.85], [0.46, 4.4, 3.0], [1.53, 5.03, 0.75], [3.05, 4.64, 9.29], [8.61, 8.47, 9.31]], "P": [[8.57, 5.48, 3.79], [10.38, 7.65, 8.21], [7.73, 9.48, 6.3], [3.26, 6.71, 10.45], [9.98, 4.83, 10.4], [0.13, 8.76, 1.56], [2.11, 1.21, 6.51], [6.02, 3.23, 6.16], [5.21, 4.27, 2.89], [1.68, 5.19, 4.98], [0.02, 1.17, 10.5]]}}, "density": {"method": "The volume that VASP's r²SCAN gave after the learned potential's quench.", "known_error": "Against 31 measured amorphous metals it was 3% high on average, and its root-mean-square error in a change was 9%.", "g_per_cm3": 7.67}}